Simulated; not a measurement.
{"formula": "BeAl2O4", "space_group": "Pnma", "property": "relaxed structure and ground state", "method": {"name": "r²SCAN0", "program": "dft", "in_general": "The crystal is relaxed with density functional theory in a plane-wave PAW code, using r²SCAN0, a hybrid of r²SCAN with a quarter of exact exchange, with spin. DFT starts from a learned potential's guess (PET-MAD or PET-OMat) where that lies near the starting structure, and from the starting structure too where the guess goes far. A few collinear magnetic orders are tried wherever a moment survives, and the relaxation keeps the starting symmetry unless such an order lowers it. All this is at 0 K, for perfectly ordered crystals, without zero-point energy, spin–orbit coupling, a Hubbard U or long-range dispersion forces. Here r²SCAN relaxes each crystal first and searches its magnetic orders. r²SCAN0 then relaxes it again on a coarser k-mesh, and its energy is corrected to the usual mesh by the change that r²SCAN shows between the two. In HSE06, where we tested it, that leaves an error of about 2 meV per atom in an insulator, and up to 20 in a metal. Where both functionals give a crystal no moments and a gap of over 0.15 eV, and r²SCAN shows that the coarser mesh displaces its structure, that is corrected in the same way."}, "structure": {"cell": {"a": 9.338, "b": 5.436, "c": 4.395}, "sites": [["Be", "4c", 0.0926, 0.25, 0.4326], ["Al", "4a", 0, 0, 0], ["Al", "4c", 0.2725, 0.25, 0.9948], ["O", "4c", 0.0902, 0.25, 0.7868], ["O", "4c", 0.4332, 0.25, 0.2412], ["O", "8d", 0.1633, 0.0156, 0.2564]], "relaxed_in": "r²SCAN0", "starting_structure": "a measured one from the Crystallography Open Database", "before_relaxation": {"space_group": "Pnma", "cell": {"a": 9.396, "b": 5.471, "c": 4.424}, "sites": [["Be", "4c", 0.0929, 0.25, 0.4333], ["Al", "4a", 0, 0, 0], ["Al", "4c", 0.2731, 0.25, 0.9949], ["O", "4c", 0.0901, 0.25, 0.7874], ["O", "4c", 0.433, 0.25, 0.2422], ["O", "8d", 0.1631, 0.0154, 0.2568]]}}, "values": {"volume_Å3_per_atom": 7.97, "density_g_per_cm3": 3.78, "formation_energy_eV_per_atom": -3.309, "band_gap_eV": 9.93, "least_direct_gap_eV": 9.93, "magnetic_order": "none"}, "measured": ["Measured at 298 K: a = 9.396 Å, b = 5.471 Å and c = 4.424 Å (Hazen and Finger, Physics and Chemistry of Minerals, 1987; COD 9005861). The relaxed volume is 1.9% smaller. In the measured cell, the relaxed fractional coordinates put every atom within 0.01 Å of its measured place."], "notes_on_the_results": {"notes": ["Relaxed BeAl₂O₄: space group Pnma, 28 atoms in the primitive cell, 7.97 Å³ per atom, 3.78 g/cm³", "Neighbours: Be has 4 O (1 at 1.56, 2 at 1.63 and 1 at 1.67 Å) [BeO₄ tetrahedron, angles 98 to 119°]. Al1 has 6 O (2 at 1.85, 2 at 1.88 and 2 at 1.90 Å) [AlO₆ octahedron, angles 83 to 97°]. Al2 has 6 O at 1.85 to 2.00 Å [AlO₆ octahedron, angles 79 to 100°]. O1 has 1 Be at 1.56 Å and 3 Al (2 at 1.85 and 1 at 1.93 Å). O2 has 1 Be at 1.67 Å and 3 Al (1 at 1.85 and 2 at 1.88 Å). O3 has 1 Be at 1.63 Å and 3 Al (1 at 1.88, 1 at 1.90 and 1 at 2.00 Å). The shortest Be–Al distance is 2.49 Å, Al–Al 2.72 Å and Be–Be 3.28 Å.", "Formation energy: −3.309 eV per atom, from hcp Be (space group P6_3/mmc), fcc Al (space group Fm-3m) and O₂ molecules.", "Magnetism: no moments.", "r²SCAN had relaxed the crystal to 8.13 Å³ per atom.", "Band gap (r²SCAN0): 9.93 eV, direct, at Γ. On this structure r²SCAN's gap is 7.60 eV, and direct."]}, "run_times": {"this_calculation": ["r²SCAN single point, 2 runs (28 atoms): 5 s (18 k-points) and 46 s (48 k-points, spin-polarised) on 4 vCPUs (Intel Xeon).", "r²SCAN single point, 2 runs (28 atoms, 180 k-points): 6 to 14 s each on 16 vCPUs (Intel Xeon).", "r²SCAN relaxation (28 atoms, 48 k-points, 4 steps): 27 s on 16 vCPUs (Intel Xeon).", "r²SCAN0 relaxation (28 atoms, 18 k-points, 5 steps): 85 s on 16 vCPUs (Intel Xeon).", "r²SCAN single point with band energies (28 atoms, 48 k-points, bands at 86 k-points): 9 s on 16 vCPUs (Intel Xeon).", "r²SCAN single point with band energies (28 atoms, 48 k-points, bands at 4 k-points): 10 s on 4 vCPUs (Intel Xeon).", "r²SCAN0 single point (28 atoms, 30 k-points): 26 s on 16 vCPUs (Intel Xeon).", "Together these used 49 vCPU-minutes."]}}